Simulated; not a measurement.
{"formula": "Ge3(PO4)F3", "space_group": "P1", "property": "surface energy and band edges", "of": {"face": "(0 0 1)", "terminations": ["half a plane of F, with Ge at 0.90 Å and O at 1.52 Å beneath it as cut", "half a plane of F, with Ge at 0.91 Å and F at 1.27 Å beneath it as cut"]}, "method": {"name": "r²SCAN on a slab", "program": "dft"}, "notes": ["The cut leaves half of one plane on each side, and a face that ends in a whole plane can have very different values.", "The cut breaks 3.3 Ge–F (1.98 Å) bonds per nm², for the two new faces together.", "The slab's two sides differ, so its energy and stress are their means, and any pair of numbers is in the order of the terminations.", "The slab is bare and stoichiometric. A learned potential (PET-OMat) chose its cut.", "The remaining notes are on the crystal's structure and ground state.", "The gap in r²SCAN is typically 20 to 30% too narrow, by our tests."], "caution": "Some of these results are doubtful; see the notes after them.", "structure": {"cell": {"a": 4.625, "b": 6.728, "c": 6.973, "alpha": 113.21, "beta": 104.53, "gamma": 102.87}, "sites": [["Ge", "1a", 0, 0, 0], ["Ge", "1a", 0.0281, 0.4015, 0.6592], ["Ge", "1a", 0.7539, 0.6857, 0.3051], ["P", "1a", 0.4536, -0.0039, 0.6116], ["O", "1a", 0.0987, 0.9638, 0.5747], ["O", "1a", 0.4508, 0.788, 0.4095], ["O", "1a", 0.6089, 0.9953, 0.8337], ["O", "1a", 0.6142, 0.2257, 0.62], ["F", "1a", 0.2047, 0.4433, 0.9397], ["F", "1a", 0.76, 0.8808, 0.1537], ["F", "1a", 0.8916, 0.6817, 0.7885]], "relaxed_in": "r²SCAN", "starting_structure": "a calculated one from the Alexandria database", "slab": {"atoms": 66, "thickness_A": 17.8, "surface_cell": {"a": 4.62, "b": 13.22, "gamma": 82.9}}}, "values": {"mean_surface_energy_J_per_m2": null, "ionisation_energy_eV": null, "electron_affinity_eV": null}, "ground_state": {"method": "r²SCAN", "program": "dft", "energy_above_hull_meV_per_atom": 16, "magnetic_order": "none"}, "notes_on_the_results": {"notes": ["As cut, the slab has an electric field inside, from a polar cut or from charge that passes between its sides, and it wasn't relaxed. Another termination of this face needn't have one. Such a field tilts a slab's levels, and makes its energy depend on its thickness. So its figures are unreliable, and none is given as a value."], "on_the_method": {"known_error": "None applies, since it gives no value."}}, "run_times": {"this_property": ["The learned potential PET-OMat, first guess at the structure, which DFT may not use (11 atoms): 14 s on 4 vCPUs (AMD EPYC).", "The learned potential PET-OMat, screening and relaxations of candidate slabs, 5 runs (at most 128 atoms): from 2.8 min (1 face) to 10 min (13 faces) on 16 vCPUs (AMD EPYC), summing to 22 min.", "r²SCAN single point, 20 runs: from 8 s (22 atoms, 45 k-points) to 5.1 min (66 atoms, 60 k-points, cell with vacuum) on 16 vCPUs, summing to 20 min.", "r²SCAN single point, 5 runs (11 atoms): from 12 s (75 k-points) to 27 s (72 k-points) on 4 vCPUs, summing to 87 s.", "r²SCAN relaxation in a fixed cell, 2 runs (9 k-points, cell with vacuum, 9 steps): 38 s (44 atoms) and 73 s (66 atoms) on 16 vCPUs (AMD EPYC).", "r²SCAN single point with band energies (66 atoms, 9 k-points, bands at 20 k-points, cell with vacuum): 66 s on 16 vCPUs (AMD EPYC).", "r²SCAN single point with band energies, 2 runs (11 atoms, bands at 1 k-point): 10 s (36 k-points) and 10 s (45 k-points) on 4 vCPUs (AMD EPYC).", "HSE06 single point with band energies (11 atoms, 36 k-points, bands at 7 k-points): 13 s on 16 vCPUs (AMD EPYC).", "HSE06 single point (44 atoms, 4 k-points, cell with vacuum): 53 s on 16 vCPUs (Intel Xeon).", "Together these used 12 vCPU-hours.", "These runs were for 7 cuts of its faces together."]}}